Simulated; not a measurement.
{"step": "cod* + O* → cyclo[CH2CH2CHCHCH2CHCHCH]* + OH*", "abbreviations": {"cod": "1,5-cyclooctadiene, C8H12"}, "face": "Rh(100)", "about": "Part of a network of reactions for the thermal atomic layer deposition of Rh on itself. The slab was cut from the crystal at rev-vdW-DF2's lattice (a = 3.811 Å), and is 7.6 Å thick, with its lowest 60% of atoms held. In rev-vdW-DF2 its surface energy is 14% above that of the lowest face that was tried, (111). In rev-vdW-DF2's tests of this slab with Cl, CO and an adatom, a finer k-mesh than the energies' moved an energy of adsorption by up to 0.01 eV (0.6%), a wider cell (where the site was the same) by 0.007 eV (0.4%), and more held layers by 0.02 eV (1.1%), where the percentages are of those energies' mean size.", "method": "Plane-wave PAW DFT in our DFT code. rev-vdW-DF2 made the structures and vibrations, from starts that learned potentials proposed, and r²SCAN+rVV10, optB88-vdW and RPBE are single points on those structures. optB88-vdW is close kin to rev-vdW-DF2, so their agreement shows little, and RPBE has no dispersion, so it binds large fragments too weakly. A star marks what is adsorbed. Each fragment is alone in its cell on a clean face, where a film that grows is crowded and rough. Energies are electronic, with no zero-point energy unless they say so. The slab is Rh80, with its lowest 48 atoms held, in a cell of 1.16 nm² by 25 Å, with a dipole correction. Its k-mesh is 2×2 shifted for structures and 3×3 for energies, which are extrapolated from a Gaussian smearing of 0.2 eV. Each energy had a search for lower electronic states. rev-vdW-DF2's also tested for a magnet, and the other methods have spin only where it found one. Wavenumbers are with the slab held still, so by the reduced mass the stretch of a bond to one of its atoms is too low, by up to about half where that atom is much the lighter. Reactants and products are each at their lowest found, and apart, from runs that aren't among those timed here. Atoms count as bonded within 1.22 times the sum of their covalent radii plus 0.1 Å, and hollows of different stacking aren't told apart.", "search": "The learned potential PET-MAD began 18 scans and 40 guesses with the bonds half made, and refined the lowest, which it also tried at 24 other places. Another learned potential climbed from 32 copies of the lowest tops. DFT tried 4 of the lowest paths, and a lower one may exist. Moves between sites and conformers are taken to be faster than the step. One calculator jumped between all these structures, which is the likely cause of any warning on its trajectory's energy.", "known_errors": ["Against 15 barriers of small molecules on Ru, Rh, Ir and NiAl, derived from measurements (three are those of functionals that match molecular beams, one of them RPBE), the mean absolute error was 0.41 eV (46% of the mean size) in rev-vdW-DF2, 0.50 (55%) in r²SCAN+rVV10, 0.35 (39%) in optB88-vdW and 0.16 (18%) in RPBE. On average rev-vdW-DF2 put the 7 from the gas 0.56 eV (77%) too low, the 5 splittings on the surface 0.29 eV (31%) too low and the 3 recombinations 0.28 eV (22%) too high. In rev-vdW-DF2, 29 differences between them of over 0.2 eV (0.87 on average) were 58% off, and 86% had the right sign. So rev-vdW-DF2 missed our pass mark (0.2 eV and 25%, with differences under 50% off and 85% right in sign). RPBE met it. Trends between faces are barely tested. No measured case had a halogen, a precursor or a large ligand, or was on Mo or a silicide.", "A random 162 steps were searched again on PET-MAD alone, about three times as hard and from another seed. In rev-vdW-DF2 its top was over 0.1 eV lower (about 14% of a typical barrier) in 24, and that much higher in 11. Only 10 of the lower ones were converged saddles that lead to the products, and those were at most 0.5 eV lower.", "As a test of the program alone, VASP made r²SCAN+rVV10 single points on the same structures for 1099 steps of smaller fragments without spin. Its barriers differed from our DFT code's by a mean 0.004 eV (0.6% of their mean size), and by at most 0.03."], "outcome": "The top is a saddle that was converged on DFT's forces, with a negative curvature along its mode. DFT relaxations from its two sides gave the structures before and after it. Those could stop at 0.05 eV/Å, so either may be a shelf and no true minimum.", "top_above_the_reactants_eV": {"rev-vdW-DF2": 1.18, "r²SCAN+rVV10": 1.21, "optB88-vdW": 1.18, "RPBE": 1.21, "range": "0.03 eV, 3% of their mean size (0.03 eV without RPBE)"}, "reaction_energy_eV": {"rev-vdW-DF2": -0.57, "r²SCAN+rVV10": -0.62, "optB88-vdW": -0.55, "RPBE": -0.58, "range": "0.07 eV, 12% of their mean size (0.07 eV without RPBE)", "signs": "agree"}, "rates": {"about": "By transition-state theory, at kT/h over the highest in free energy of the top and the two sides, with no tunnelling, diffusion or count of equivalent paths. Where two fragments meet, a constant is per site, and is to be multiplied by both coverages. The adsorbate's atoms vibrate harmonically on a rigid slab, with imaginary modes and those under 50 cm⁻¹ raised to that, which understates the entropy of what is loosely bound.", "°C": [200, 300, 400], "forward": {"rev-vdW-DF2_zero_point_change_to_the_top_eV": -0.13, "rev-vdW-DF2_prefactor_over_the_top_at_300_°C_per_s": "7.5e+12", "log10_rate_constant_per_s": {"rev-vdW-DF2": [1.5, 3.6, 5.0], "r²SCAN+rVV10": [1.2, 3.3, 4.8], "optB88-vdW": [1.6, 3.6, 5.0], "RPBE": [1.3, 3.3, 4.8], "range": [0.4, 0.3, 0.2], "range_without_RPBE": [0.4, 0.3, 0.2]}}, "backward": {"rev-vdW-DF2_zero_point_change_to_the_top_eV": -0.17, "rev-vdW-DF2_prefactor_over_the_top_at_300_°C_per_s": "1.1e+13", "log10_rate_constant_per_s": {"rev-vdW-DF2": [-3.9, -0.9, 1.2], "r²SCAN+rVV10": [-4.7, -1.6, 0.6], "optB88-vdW": [-3.7, -0.7, 1.4], "RPBE": [-4.3, -1.2, 1.0], "range": [1.0, 0.9, 0.8], "range_without_RPBE": [1.0, 0.9, 0.8]}}}, "in_rev-vdW-DF2": {"apart": {"cod*": "C to 1 Rh (×4)", "O*": "O to 4 Rh", "cyclo[CH2CH2CHCHCH2CHCHCH]*": "C to 1 Rh (×5)", "OH*": "O to 2 Rh"}, "along_the_path": {"before": {"eV_against_the_top_on_the_structures_mesh": -1.01, "parting_C18–H20_Å": 1.1, "forming_H20–O21_Å": 2.15, "bonded": "C to 1 Rh (×3); C to 2 Rh; O to 4 Rh"}, "top": {"eV_against_the_top_on_the_structures_mesh": 0.0, "parting_C18–H20_Å": 1.42, "forming_H20–O21_Å": 1.19, "bonded": "C to 1 Rh (×3); O to 3 Rh"}, "after": {"eV_against_the_top_on_the_structures_mesh": -1.56, "parting_C18–H20_Å": 3.95, "forming_H20–O21_Å": 0.98, "bonded": "C to 1 Rh (×5); O to 2 Rh"}}, "at_the_top": {"bonds_to_the_slab_Å": {"C3–Rh(s)": [2.13], "C11–Rh(s)": [2.21], "C13–Rh(s)": [2.17], "O21–Rh(s)": [2.11, 2.21, 2.25]}, "own_bonds_Å": {"C1–C3": 1.45, "C3–C5": 1.53, "C5–C8": 1.52, "C8–C11": 1.51, "C11–C13": 1.43, "C13–C15": 1.53, "C1–C18": 1.42, "C15–C18": 1.52, "H20–O21": 1.19}, "bader_charge_e": -0.75, "bader_charges_e": {"C1": -0.07, "C3": -0.1, "C5": 0.05, "C8": 0.04, "C11": -0.12, "C13": -0.08, "C15": 0.04, "C18": -0.14, "O21": -0.93}, "work_function_eV": {"clean": 5.37, "with_it": 4.29}, "d_band_centre_of_the_bonded_atoms_when_clean_eV": -1.69, "largest_move_of_a_slab_atom_Å": 0.22, "wavenumbers_cm-1": "1316i 59 68 90 161 176 197 209 216 260 299 314 346 355 409 484 519 564 634 680 685 718 774 798 814 836 861 917 929 955 988 1015 1023 1122 1152 1152 1184 1194 1203 1239 1286 1296 1300 1319 1324 1344 1354 1363 1394 1415 1425 1460 2592 2767 2851 2859 2890 2919 2927 2943 2947 2962 2963", "structure_Å": "C1 0.00 0.00 2.41; H2 -0.85 0.70 2.40; C3 -0.35 -1.38 2.14; H4 -1.46 -1.45 2.08; C5 0.19 -2.44 3.11; H6 0.43 -1.93 4.06; H7 -0.64 -3.13 3.34; C8 1.37 -3.31 2.70; H9 1.00 -4.08 1.96; H10 1.66 -3.93 3.57; C11 2.62 -2.68 2.16; H12 3.45 -3.41 2.12; C13 3.07 -1.34 2.33; H14 4.17 -1.25 2.34; C15 2.48 -0.26 3.25; H16 2.41 -0.75 4.25; H17 3.27 0.50 3.37; C18 1.19 0.50 3.00; H19 1.00 1.26 3.78; H20 1.48 1.58 2.14; O21 1.54 2.27 1.17; Rh(s) 0.03 -1.67 0.07; Rh(s) 2.72 -1.63 0.22; Rh(s) 2.79 1.04 -0.01; Rh(s) 2.75 3.73 0.03; Rh(s) 0.04 1.03 0.04"}}, "run_times": ["a search for a fragment's poses with the learned potential PET-MAD (100 atoms): 699 s on 16 vCPUs (AMD EPYC).", "a search for a step's saddles with the learned potential PET-MAD (101 atoms): 3,338 s on 16 vCPUs (Intel Xeon).", "rev-vdW-DF2 search for a saddle and its ends in our DFT code, with the learned potential PET-MAD choosing the steps, 2 runs (101 atoms): 1,236 to 2,487 s each on 16 vCPUs (AMD EPYC).", "rev-vdW-DF2 relaxation of a slab in our DFT code (80 atoms): 67 s on 16 vCPUs (Intel Xeon).", "rev-vdW-DF2 single point on a slab in our DFT code, with a search for lower electronic states, 3 runs (80 to 101 atoms): 36 to 789 s each on 16 vCPUs (AMD EPYC, Intel Xeon).", "r²SCAN+rVV10 single point on a slab in our DFT code, with a search for lower electronic states, 2 runs (80 to 101 atoms): 157 to 418 s each on 16 vCPUs (AMD EPYC, Intel Xeon).", "optB88-vdW single point on a slab in our DFT code, with a search for lower electronic states, 2 runs (80 to 101 atoms): 129 to 182 s each on 16 vCPUs (Intel Xeon).", "RPBE single point on a slab in our DFT code, with a search for lower electronic states, 2 runs (80 to 101 atoms): 66 to 153 s each on 16 vCPUs (AMD EPYC, Intel Xeon).", "searches for saddles and their ends with a learned potential, and not DFT (101 atoms): 17 s on one shared H100.", "rev-vdW-DF2 force constants of an adsorbate by finite differences in our DFT code, 4 runs (101 atoms): 625 to 2,451 s each on 16 vCPUs (AMD EPYC, Intel Xeon)."]}